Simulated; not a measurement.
{"formula": "EuCuP", "space_group": "P6_3/mmc", "property": "relaxed structure and formation energy", "method": {"name": "r²SCAN", "program": "dft", "known_error": "On compounds other than oxides and halides in our tests, it missed measured formation enthalpies by 0.06 eV per atom and volumes by 1.6% on average. Its competing phases and elements may have used any of our builds. Put on one zero, their energies agreed within 0.13 meV per atom in nine of ten, but about one magnetic run in fifty ended in another state."}, "notes": ["A learned potential took the relaxation's first steps, and DFT finished it. No distortion of lower symmetry was looked for, except any that an order of spins or orbitals brings, so the crystal may be unstable against one.", "The hull is built from a list of measured and predicted phases of these elements, in the same method. Most of those were relaxed by a learned potential and then loosely by DFT, which in a few left the potential's cell as it was.", "In our tests the cohesive energies of 22 transition metals missed by 0.4 eV per atom on average, and a compound carries its elements' errors in proportion.", "The states at the Fermi level are averaged over about 0.1 eV.", "Our list of phases has no other structure of this formula, so none was compared.", "r²SCAN puts Eu's filled 4f levels too high, which narrows the gap of a compound of divalent Eu or closes it, and its volume can be 5% too small.", "r²SCAN can choose the wrong magnetic order in a metal."], "structure": {"cell": {"a": 4.032, "c": 8.267}, "sites": [["Eu", "2a", 0, 0, 0], ["Cu", "2c", "1/3", "2/3", 0.25], ["P", "2d", "1/3", "2/3", 0.75]], "relaxed_in": "r²SCAN", "before_relaxation": {"source": "a calculated one from the Materials Project", "space_group": "P6_3/mmc", "cell": {"a": 4.039, "c": 8.289}, "sites": [["Eu", "2a", 0, 0, 0], ["Cu", "2c", "1/3", "2/3", 0.25], ["P", "2d", "1/3", "2/3", 0.75]]}}, "values": {"formation_energy_eV_per_atom": -1.027, "energy_above_hull_meV_per_atom": 0, "cohesive_energy_eV_per_atom": 4.18, "band_gap_eV": 0.0, "states_at_fermi_level_per_eV_per_atom": 0.42, "unenhanced_sommerfeld_coefficient_mJ_per_K2_per_mol_of_atoms": 1.0, "density_g_per_cm3": 7.03, "volume_Å3_per_atom": 19.4, "magnetic_order": "ferromagnetic", "kind_of_order_is_decided_in_this_method": true, "net_moment_μB_per_formula_unit": 7.01, "dimensions_of_bonding": 3, "is_polar": false, "nearest_neighbours_Å": {"Cu–P": 2.33, "Eu–Cu": 3.11}, "neighbours": {"Eu": "6 Cu at 3.11 Å and 6 P at 3.11 Å [EuP₆ octahedron, angles 81 to 99°]", "Cu": "3 P at 2.33 Å and 6 Eu at 3.11 Å [CuP₃ trigonal plane]", "P": "3 Cu at 2.33 Å and 6 Eu at 3.11 Å"}, "lowest_mixture_of_other_formulas": [{"formula": "Eu3Cu2P3", "space_group": "R-3m", "share_of_atoms": 0.889, "formation_energy_eV_per_atom": -1.128, "structure_is_from": "our own calculations"}, {"formula": "Cu", "share_of_atoms": 0.111}], "energy_above_that_mixture_meV_per_atom": -24}, "measured": ["The measured magnetic order is ferromagnetic, at 5 K, by neutron diffraction (May et al., Physical Review Materials, 2024).", "The measured Curie temperature of its Eu atoms is about 31 K, from the specific heat, on a single crystal (May et al., Physical Review Materials, 2023).", "The measured direction of the moments of its Eu atoms is along c, at 2 K, by magnetisation measurements, on a single crystal (May et al., Physical Review Materials, 2023).", "A real order can be non-collinear, or repeat over a longer distance than any of the few arrangements that are calculated."], "notes_on_the_results": {"notes": ["Through its 6 P, Eu shares faces with 2 Eu, edges with 6 Eu and 6 Cu, and corners with 12 Eu (Eu–P–Eu 136°) and 6 Cu. Through its 3 P, Cu shares edges with 6 Eu, and corners with 6 Eu and 6 Cu (Cu–P–Cu 120°).", "The formation energy is relative to distorted bcc Eu (antiferromagnetic in r²SCAN), fcc Cu and black P (measured enthalpies usually start from red P or else from white P, which lies higher).", "The relaxed crystal is itself among the listed phases, one from the Materials Project, and the Materials Project or the COD lists a sample in its space group."]}, "run_times": {"relaxation_and_ground_state": ["r²SCAN single point, 8 runs (spin-polarised): from 8 s (6 atoms, 108 k-points) to 30 s (12 atoms, 300 k-points, light settings) on 4 vCPUs (AMD EPYC), summing to 2.1 min.", "r²SCAN single point, 6 runs (spin-polarised): from 10 s (12 atoms, 250 k-points, light settings) to 33 s (24 atoms, 180 k-points, light settings) on 16 vCPUs (AMD EPYC), summing to 2.1 min.", "r²SCAN relaxation (6 atoms, 405 k-points, spin-polarised, 5 steps): 8 s on 16 vCPUs (AMD EPYC).", "r²SCAN single point with band energies (6 atoms, 864 k-points, bands at 158 k-points, spin-polarised): 9 s on 16 vCPUs (AMD EPYC).", "Together these used 47 vCPU-minutes."]}}